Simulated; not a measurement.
{"formula": "InGa2Sn4", "space_group": "Cmmm", "property": "relaxed structure and formation energy", "method": {"name": "r²SCAN", "program": "dft", "known_error": "On alloys and other crystals with few anions or none in our tests, it missed measured formation enthalpies by 0.05 eV per atom and volumes by 1.5% on average. Its competing phases and elements may have used any of our builds. Put on one zero, their energies agreed within 0.13 meV per atom in nine of ten, but about one magnetic run in fifty ended in another state."}, "notes": ["A learned potential took the relaxation's first steps, and DFT finished it. No distortion of lower symmetry was looked for, except any that an order of spins or orbitals brings, so the crystal may be unstable against one.", "The values with spin–orbit coupling rest on a further run, with no atom moved. All the others leave it out.", "The hull is built from a list of measured and predicted phases of these elements, in the same method. Most of those were relaxed by a learned potential and then loosely by DFT, which in a few left the potential's cell as it was.", "The states at the Fermi level are averaged over about 0.1 eV.", "A label such as Sn1 counts that element's sites, in the structure's order.", "The formation energy is relative to tetragonal In, α-Ga and grey Sn.", "Our list of phases has no other structure of this formula, so none was compared.", "r²SCAN puts grey tin, the reference for Sn, about 0.1 eV per atom too far below white tin, the metal (against the real difference in Mehl et al., arXiv:2010.07168). So a metal's formation energy can be about 0.1 eV too high for each Sn atom, as our fit to measured intermetallics also finds, with a wide scatter. That changes its energy above the hull only where elemental Sn is a competing phase."], "structure": {"cell": {"a": 5.59, "b": 11.69, "c": 5.438}, "sites": [["In", "2a", 0, 0, 0], ["Ga", "4j", 0, 0.391, 0.5], ["Sn", "4i", 0, 0.3086, 0], ["Sn", "4j", 0, 0.1401, 0.5]], "relaxed_in": "r²SCAN", "before_relaxation": {"source": "a calculated one from the Alexandria database", "space_group": "Cmmm", "cell": {"a": 5.636, "b": 12.441, "c": 5.251}, "sites": [["In", "2a", 0, 0, 0], ["Ga", "4j", 0, 0.3976, 0.5], ["Sn", "4i", 0, 0.3046, 0], ["Sn", "4j", 0, 0.1477, 0.5]]}}, "values": {"formation_energy_eV_per_atom": 0.165, "energy_above_hull_meV_per_atom": 165, "cohesive_energy_eV_per_atom": 2.85, "band_gap_eV": 0.0, "states_at_fermi_level_per_eV_per_atom": 0.48, "unenhanced_sommerfeld_coefficient_mJ_per_K2_per_mol_of_atoms": 1.13, "density_g_per_cm3": 6.81, "volume_Å3_per_atom": 25.38, "magnetic_order": "none", "formation_energy_with_spin_orbit_eV_per_atom": 0.167, "band_gap_with_spin_orbit_eV": 0.0, "states_at_fermi_level_with_spin_orbit_per_eV_per_atom": 0.48, "dimensions_of_bonding": 3, "is_polar": false, "nearest_neighbours_Å": {"Ga–Ga": 2.55, "Ga–Sn": 2.82, "In–Sn": 3.17}, "neighbours": {"In": "10 Sn (4 at 3.17, 4 at 3.58 and 2 at 3.61 Å)", "Ga": "1 Ga at 2.55 Å and 5 Sn (2 at 2.82, 2 at 2.88 and 1 at 2.93 Å)", "Sn1": "2 Ga at 2.88 Å, 4 Sn (2 at 3.11 and 2 at 3.36 Å) and 3 In (2 at 3.58 and 1 at 3.61 Å)", "Sn2": "3 Ga (2 at 2.82 and 1 at 2.93 Å), 2 In at 3.17 Å and 3 Sn (1 at 3.28 and 2 at 3.36 Å)"}, "lowest_mixture_of_other_formulas": [{"formula": "Sn", "share_of_atoms": 0.571}, {"formula": "Ga", "share_of_atoms": 0.286}, {"formula": "In", "share_of_atoms": 0.143}], "energy_above_that_mixture_meV_per_atom": 165}, "notes_on_the_results": {"notes": ["No moments survive from a start with parallel spins."]}, "run_times": {"relaxation_and_ground_state": ["The learned potential PET-MAD, first guess at the structure, which DFT may not use (7 atoms): 11 s on 4 vCPUs (AMD EPYC).", "r²SCAN single point, 4 runs (7 atoms): from 9 s (200 k-points, light settings) to 17 s (504 k-points) on 4 vCPUs (AMD EPYC), summing to 53 s.", "r²SCAN relaxation, 2 runs (7 atoms, 5 steps): 9 s (240 k-points) and 9 s (504 k-points) on 16 vCPUs (AMD EPYC).", "r²SCAN single point with band energies (7 atoms, 256 k-points, bands at 211 k-points): 10 s on 16 vCPUs (AMD EPYC).", "r²SCAN single point with density of states (7 atoms, 162 k-points, 1,296-point k-mesh for the density of states): 7 s on 16 vCPUs (Intel Xeon).", "r²SCAN+SOC single point with density of states (7 atoms, 162 k-points, 1,296-point k-mesh for the density of states): 25 s on 16 vCPUs (AMD EPYC).", "Together these used 20 vCPU-minutes."]}}